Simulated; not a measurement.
{"formula": "Au7Zn3", "space_group": "C2/m", "property": "electric field gradients and quadrupole couplings", "method": {"name": "r²SCAN", "program": "dft", "known_error": "These runs use's own PAW data, which differ from the ground state's."}, "notes": ["The gradients are for atoms at rest. Vzz is the tensor's principal value of largest size. A coupling is the size of eQVzz/h, for the isotope's tabulated quadrupole moment Q (Stone, IAEA, INDC(NDS)-0833, 2021). A site's number counts its element's sites in the structure's order.", "Spin–orbit coupling is left out, which can move the gradients at and beside Au. In our tests it moved some heavy elements' by next to nothing, and Bi's in Bi₂Se₃ by over half."], "caution": "Some of these results are doubtful; see the notes after them.", "values": {"sites": {"Au1": {"Vzz_1e21_V_per_m2": 7.65, "asymmetry": 0.85, "Vzz_axis": "at 69° to its shortest bond (to Zn)", "isotope": "197Au", "quadrupole_coupling_size_MHz": 101, "highest_NQR_line_MHz": 56.4}, "Au2": {"Vzz_1e21_V_per_m2": 7.68, "asymmetry": 0.61, "Vzz_axis": "at 53° to its shortest bond (to Zn)", "isotope": "197Au", "quadrupole_coupling_size_MHz": 102, "highest_NQR_line_MHz": 53.9}, "Au3": {"Vzz_1e21_V_per_m2": -7.68, "asymmetry": 0.4, "Vzz_axis": "at 72° to its shortest bond (to Zn)", "isotope": "197Au", "quadrupole_coupling_size_MHz": 102, "highest_NQR_line_MHz": 52.1}, "Au4": {"Vzz_1e21_V_per_m2": -6.83, "asymmetry": 0.21, "Vzz_axis": "at 79° to its shortest bond (to Zn)", "isotope": "197Au", "quadrupole_coupling_size_MHz": 90.3, "highest_NQR_line_MHz": 45.5}, "Zn1": {"Vzz_1e21_V_per_m2": 3.74, "asymmetry": 0.21, "isotope": "67Zn", "quadrupole_coupling_size_MHz": 11.0, "highest_NQR_line_MHz": 3.28}, "Zn2": {"Vzz_1e21_V_per_m2": 2.27, "asymmetry": 0.56, "isotope": "67Zn", "quadrupole_coupling_size_MHz": 6.71, "highest_NQR_line_MHz": 1.91}}}, "structure": {"cell": {"a": 14.409, "b": 4.171, "c": 5.622, "beta": 102.7}, "sites": [["Au", "2a", 0, 0, 0], ["Au", "4i", 0.206, 0, 0.6299], ["Au", "4i", 0.3795, 0, 0.1378], ["Au", "4i", 0.4145, 0, 0.6563], ["Zn", "2c", 0, 0, 0.5], ["Zn", "4i", 0.1934, 0, 0.1393]], "relaxed_in": "r²SCAN", "starting_structure": "a calculated one from the Alexandria database"}, "ground_state": {"method": "r²SCAN", "program": "dft", "energy_above_hull_meV_per_atom": 14, "magnetic_order": "none"}, "notes_on_the_results": {"notes": ["By Löwdin's projections in the DFT code, Au1's d orbitals hold 9.78 electrons, and dxy + dx²−y² − (dxz + dyz)/2 − dz² is −0.01, with z along the axis of Vzz; Au2's d orbitals hold 9.78 electrons, and dxy + dx²−y² − (dxz + dyz)/2 − dz² is 0.00, with z along the axis of Vzz; Au3's d orbitals hold 9.78 electrons, and dxy + dx²−y² − (dxz + dyz)/2 − dz² is +0.01, with z along the axis of Vzz. These counts move charge from anions to cations, so they compare only between sites with like neighbours, and to about 0.03 electron. A positive imbalance makes Vzz more positive, but uneven p orbitals, which aren't counted, often outweigh it.", "The gradient at Au1, Au2, Au3 and Au4 is less sure than the known error says. Those of linear gold(I) were 11 to 38% too small, and those of square-planar gold(III) up to 1.9 mm/s off, most of all where the measured one is near zero.", "At Zn1 and Zn2, a coarser mesh of k-points may change the gradient by up to a quarter, or by 0.04 × 10²¹ V/m² where it is small.", "Where the asymmetry is near 1, Vzz's sign and axis say little."]}, "run_times": {"this_property": ["r²SCAN single point with electric field gradients (10 atoms, 2,646 k-points): 31 s on 16 vCPUs (AMD EPYC).", "r²SCAN single point with electric field gradients on a coarser k-mesh as a check (10 atoms, 1,296 k-points): 25 s on 16 vCPUs (Intel Xeon).", "r²SCAN single point (10 atoms, 576 k-points): 22 s on 16 vCPUs (AMD EPYC).", "Together these used 21 vCPU-minutes."]}}